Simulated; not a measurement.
{"formula": "Cs3AlP2", "space_group": "P2_1/c", "property": "orbital make-up of the electronic states", "method": {"name": "r²SCAN+rVV10, with Löwdin's projections of the states", "program": "our DFT code", "known_error": "In our tests on 61 crystals, our DFT code and VASP agreed within 0.05 eV on a centre and 1 point on a share nine times in ten, but another choice of orbitals often changes a share by 10 to 60% of itself, and typically moves a centre by 0.1 eV, or by 0.3 for an early metal's d and 0.7 for a metal's p."}, "notes": ["Our DFT code projects the states on free atoms' orbitals, made orthogonal by Löwdin's method, and our own script averages over energy, so counts and shares are approximate.", "A shell's centre is the mean energy of the middle 80% of its filled states, over all its element's atoms, and its marks are the means around their 10% and 90% points. Its count includes its share of the bonds, so a formally empty shell has one too.", "Energies are from the valence-band top, and states are counted down to −17 eV. A shell may have gaps between its marks, so its centre is a mean and needn't be a level. Weight in a distant band can pull a mark far out, and the centre too.", "The shares of the highest filled and the lowest empty state are means over any states that are degenerate with them. Those within 0.3 eV can differ, since a flatter band nearby can outweigh that state.", "The empty d shell of Cs isn't projected on, so the other atoms' shares take in part of that weight.", "These states are calculated without spin–orbit coupling, which would split Cs 5p.", "The remaining notes are on the crystal's structure and ground state.", "The gap in r²SCAN+rVV10 is typically 20 to 30% too narrow, by our tests."], "caution": "Some of these results are doubtful; see the notes after them.", "structure": {"cell": {"a": 11.157, "b": 8.613, "c": 18.896, "beta": 99.35}, "sites": [["Cs", "4e", 0.0827, 0.0531, 0.2463], ["Cs", "4e", 0.1522, 0.5184, 0.968], ["Cs", "4e", 0.2659, 0.0808, 0.922], ["Cs", "4e", 0.2901, 0.1224, 0.6623], ["Cs", "4e", 0.3593, 0.737, 0.2887], ["Cs", "4e", 0.3783, 0.5639, 0.6134], ["Al", "4e", 0.0445, 0.6131, 0.5539], ["Al", "4e", 0.4647, 0.0528, 0.4274], ["P", "4e", 0.0511, 0.1576, 0.0639], ["P", "4e", 0.1063, 0.7102, 0.1391], ["P", "4e", 0.404, 0.1373, 0.3139], ["P", "4e", 0.4929, 0.7048, 0.9687]], "relaxed_in": "r²SCAN+rVV10", "starting_structure": "a measured one from the Crystallography Open Database"}, "values": {"filled_shells": {"Cs 5p": {"electrons_per_atom": 5.9, "centre_eV": -9.46, "lower_mark_eV": -10.2, "upper_mark_eV": -8.8}, "Al 3p": {"electrons_per_atom": 1.9, "centre_eV": null, "lower_mark_eV": null, "upper_mark_eV": -0.9}, "P 3p": {"electrons_per_atom": 4.4, "centre_eV": -1.27, "lower_mark_eV": -3.5, "upper_mark_eV": -0.3}}, "shares_within_0.3_eV_of_the_valence_band_top_percent": {"P 3p": 87, "Al 3p": 2, "the rest": 11}, "shares_within_0.3_eV_of_the_conduction_band_bottom_percent": {"Al 3p": 7, "P 3p": 4, "the rest": 89}, "shares_of_the_highest_filled_state_percent": {"P 3p": 90, "Al 3p": 1, "the rest": 10}, "shares_of_the_lowest_empty_state_percent": {"Al 3p": 3, "P 3p": 1, "the rest": 97}}, "ground_state": {"method": "r²SCAN+rVV10", "program": "our DFT code", "energy_above_hull_meV_per_atom": 1, "magnetic_order": "none"}, "notes_on_the_results": {"notes": ["Part of Al 3p lies far down, among the s bands, which pull its lower mark down to −10.0 eV, and can pull its centre too, which comes out at −4.31 eV, so neither is given as a value.", "The highest energy at which Cs 5p holds most of the states is −8.78 eV, and the next band begins 0.10 eV above that.", "The rest of the states lies in shells that aren't named, such as most elements' outer s, or in no orbital, as between the atoms. At the conduction-band bottom it is so large that the named shells are a poor description. Most metals' empty p shells aren't projected on, so their neighbours' counts and shares take in part of that weight.", "The remaining notes are on the crystal's structure and ground state.", "Learned potentials relaxed some other structures of this formula and put them higher, and DFT didn't calculate them, so one may still be lower."]}, "run_times": {"this_property": ["Our DFT code, r²SCAN+rVV10 single point with density of states (48 atoms, 3×3×3 k-mesh, 105-point k-mesh for the density of states): 4.8 min on 16 vCPUs (AMD EPYC)."]}}